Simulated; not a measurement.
{"formula": "BaFe12O19", "space_group": "P6_3/mmc", "property": "the electronic and static permittivities, Born charges and optical vibrations at Γ", "method": {"name": "the dielectric response, starting from the crystal as relaxed in PBE0", "program": "our DFT code", "as_run": ["Our DFT code calculated the response to a field and the vibrations at Γ by perturbation theory in PBE0, for the relaxed crystal, in its magnetic order. The force constants come from a coarser k-mesh than usual, on which soft polar vibrations come out too soft."], "in_general": "Perturbation theory gives the electronic permittivity and, except in most magnets, the Born charges. Where it can't take the ground state's functional, another stands in. Harmonic vibrations give the ions' part. Against measurements, r²SCAN's electronic permittivity was typically 5% off (HSE06's 2%), at worst 31% high or 66% low, and the top frequency 3%. Across 120 crystals, r²SCAN's static permittivity was typically 4% off below 20, and 21% above. Our DFT code gives the electrons' response and force constants. A repeat uses VASP. Our own scripts take slopes where runs give only forces or Berry phases, impose symmetry and sum rules, find the modes, and apply Gonze and Lee's formulas."}, "notes": ["Our DFT code calculated the response to a field and the vibrations at Γ by perturbation theory in PBE0, for the relaxed crystal, in its magnetic order. The force constants come from a coarser k-mesh than usual, on which soft polar vibrations come out too soft."], "caution": "Some of these results are doubtful; see the notes after them.", "values": {"electronic_permittivity": null, "static_permittivity": null, "refractive_index": null, "birefringence": null, "lowest_optical_vibration_at_Γ_in_cm⁻¹": null, "highest_vibration_at_Γ_without_the_longitudinal_shift_in_cm⁻¹": null, "highest_vibration_at_Γ_with_the_longitudinal_shift_in_cm⁻¹": null}, "structure": {"cell": {"a": 5.889, "c": 23.161}, "sites": [["Ba", "2c", "1/3", "2/3", 0.25], ["Fe", "2a", 0, 0, 0], ["Fe", "2b", 0, 0, 0.25], ["Fe", "4f", "1/3", "2/3", 0.5271], ["Fe", "4f", "1/3", "2/3", 0.6903], ["Fe", "12k", 0.1687, 0.3374, 0.1083], ["O", "4e", 0, 0, 0.1505], ["O", "4f", "1/3", "2/3", 0.0547], ["O", "6h", 0.8184, 0.6368, 0.25], ["O", "12k", 0.1569, 0.3138, 0.5518], ["O", "12k", 0.4978, -0.0044, 0.1492]], "relaxed_in": "PBE0", "starting_structure": "a measured one from the Crystallography Open Database"}, "notes_on_the_results": {"notes": ["This tool's values are printed only as calculated, and are too unsure to count as results. It has a soft vibration that may be polar, which may need a finer k-mesh than is used for a cell of this size.", "Electronic permittivity ε∞, with the ions held: 5.70 in the plane of a and b and 5.09 along c, with a mean of 5.50. Well below the gap and above the vibrations, the mean gives a refractive index of 2.345, and the birefringence is 0.133, with the lower index for a field along c.", "Born charges in e, as means over directions, with their range over an element's sites: Ba +2.82, Fe +3.34 to +4.49, O −2.74 to −2.31.", "The static permittivity is too unsure to count as a result. A vibration at Γ is imaginary, at 67i cm⁻¹, so in PBE0 the crystal would distort, unless zero-point motion or heat holds it. The ions' response holds only at a minimum. Moving the atoms along the vibration at 67i cm⁻¹ would lower the space group to P6_3mc. From the electrons and the real vibrations alone, the static permittivity would be 20.0 in the plane of a and b and 18.8 along c, with a mean of 19.6.", "Optical vibrations at Γ, without the longitudinal shift, run from 67i to 735 cm⁻¹, and number 189. Other imaginary ones lie at 38i cm⁻¹. The lowest one's kinetic energy is 90% Fe, and the highest one's 99% O. With the field that a long polar wave brings, the polar vibrations reach 711 cm⁻¹ at most, so the highest frequency is still the 735 of one that isn't polar.", "By site, the lowest vibration's kinetic energy is 89% Fe2."], "on_the_method": {"caveats": ["This tool's values are printed only as calculated, and are too unsure to count as results. It has a soft vibration that may be polar, which may need a finer k-mesh than is used for a cell of this size.", "The static permittivity is too unsure to count as a result. A vibration at Γ is imaginary, at 67i cm⁻¹, so in PBE0 the crystal would distort, unless zero-point motion or heat holds it.", "Other imaginary ones lie at 38i cm⁻¹."]}}, "run_times": {"this_calculation": ["Our DFT code, PBE0 DFPT Γ-point phonons with their ground state (64 atoms, 9 k-points, spin-polarised): 2.6 h on 32 vCPUs (AMD EPYC).", "Our DFT code, PBE0 single point (64 atoms, 16 k-points, spin-polarised): 2.1 min on 16 vCPUs (AMD EPYC).", "Our DFT code, PBE0 DFPT permittivity and Born charges with their ground state (64 atoms, 16 k-points, spin-polarised): 6.5 h on 32 vCPUs (AMD EPYC).", "Together these used 292 vCPU-hours."]}}